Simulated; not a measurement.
{"formula": "Ir2ZnB2", "space_group": "I4/mmm", "property": "Seebeck coefficient against doping and temperature", "of": {"carriers": "holes"}, "method": {"name": "Boltzmann equation at a constant relaxation time, on HSE06's bands with spin–orbit coupling", "program": "The DFT code and BoltzTraP2 26.3.1", "known_error": "In our tests on five undoped semimetals at 300 K, it had the wrong sign in two, and missed the measured coefficients by 8 to 79 μV/K, while it gave another, Fe₂VAl, a false gap of about 1 eV. In later tests with the DFT code on ScAs and WSi₂, whose bands overlap by over 1 eV, it had the right signs, and missed their small coefficients by up to 7 μV/K. Our only test on a doped crystal whose bands overlap by over 0.1 eV in r²SCAN was Cu₃SbSe₄, which is really a semiconductor, and there it missed measured coefficients by up to 370 μV/K. Our tests had bands that were fitted to HSE06's levels at fewer k-points."}, "notes": ["Each mass is that of one parabolic band with as many holes and the same conductivity or Seebeck coefficient. Those are of the holes alone, and count the undoped crystal's own among them.", "While one sign of carrier conducts, the coefficient depends on how the relaxation time changes with energy, and not on its length. The second set of values has scattering in proportion to the density of states, which in doped crystals missed measurements by more, nearly always falling short, and sometimes had the wrong sign. Among undoped semimetals it had the measured sign in CoSi, NbP, NbAs, TaAs and ScAs, but on r²SCAN's bands not in Fe₂VAl.", "Doping only moves the Fermi level in the static crystal's bands, which is crude at 10²¹ per cm³. Phonon drag and polarons are left out, and whether the crystal can be so doped or so heated isn't calculated."], "caution": "Some of these results are doubtful; see the notes after them.", "values": {"net_doping_per_cm3": [1e+18, 1e+19, 1e+20, 1e+21], "seebeck_coefficient_microvolt_per_K": {"300 K": [17, 17, 18, 19], "600 K": [21, 21, 25, 32], "900 K": [19, 20, 23, 37]}, "seebeck_coefficient_with_scattering_by_density_of_states_microvolt_per_K": {"300 K": [19, 19, 19, 14], "600 K": [46, 46, 45, 33], "900 K": [61, 61, 60, 50]}, "seebeck_coefficient_by_axis_microvolt_per_K": {"a": {"300 K": [18, 18, 20, 20], "600 K": [25, 25, 28, 34], "900 K": [25, 26, 28, 40]}, "c": {"300 K": [-20, -20, -19, -20], "600 K": [-74, -74, -70, -47], "900 K": [-124, -124, -121, -93]}}, "conductivity_over_relaxation_time_1e18_per_ohm_m_s": {"300 K": [99, 99, 100, 150], "600 K": [110, 110, 110, 150], "900 K": [120, 120, 130, 160]}, "conductivity_over_relaxation_time_by_axis_1e18_per_ohm_m_s": {"a": {"300 K": [140, 140, 150, 230], "600 K": [160, 160, 160, 220], "900 K": [180, 180, 180, 230]}, "c": {"300 K": [12, 12, 12, 7.9], "600 K": [13, 13, 12, 8.2], "900 K": [15, 15, 14, 9.0]}}, "undoped_seebeck_coefficient_microvolt_per_K": {"300 K": 17, "600 K": 21, "900 K": 19}, "undoped_seebeck_coefficient_with_scattering_by_density_of_states_microvolt_per_K": {"300 K": 19, "600 K": 46, "900 K": 61}, "undoped_seebeck_coefficient_by_axis_microvolt_per_K": {"a": {"300 K": 18, "600 K": 25, "900 K": 25}, "c": {"300 K": -20, "600 K": -74, "900 K": -124}}, "undoped_conductivity_over_relaxation_time_1e18_per_ohm_m_s": {"300 K": 99, "600 K": 110, "900 K": 120}, "undoped_conductivity_over_relaxation_time_by_axis_1e18_per_ohm_m_s": {"a": {"300 K": 140, "600 K": 160, "900 K": 180}, "c": {"300 K": 12, "600 K": 13, "900 K": 15}}, "undoped_carriers_of_each_sign_per_cm3": {"300 K": 2.7e+20, "600 K": 3.7e+20, "900 K": 5.2e+20}, "fermi_level_below_the_valence_band_top_eV": {"300 K": [0.18, 0.19, 0.2, 0.33], "600 K": [0.19, 0.19, 0.21, 0.33], "900 K": [0.21, 0.21, 0.22, 0.34]}, "conductivity_mass_in_electron_masses": {"300 K": [0.1, 0.1, 0.11, 0.19], "600 K": [0.13, 0.13, 0.13, 0.2], "900 K": [0.16, 0.16, 0.17, 0.22]}, "seebeck_mass_in_electron_masses": {"300 K": [0.72, 0.73, 0.74, 0.7], "600 K": [0.76, 0.76, 0.76, 0.71], "900 K": [0.76, 0.76, 0.76, 0.71]}, "highest_power_factor_over_relaxation_time_1e10_W_per_m_K2_s": {"300 K": 6.5, "600 K": 16, "900 K": 22}, "doping_at_that_power_factor_per_cm3": {"300 K": 7e+20, "600 K": 9e+20, "900 K": 1e+21}, "seebeck_coefficient_at_that_power_factor_microvolt_per_K": {"300 K": 22, "600 K": 33, "900 K": 37}, "overlap_of_these_bands_eV": 0.29}, "structure": {"cell": {"a": 2.967, "c": 12.607}, "sites": [["Ir", "4e", 0, 0, 0.3729], ["Zn", "2a", 0, 0, 0], ["B", "4d", 0, 0.5, 0.25]], "relaxed_in": "r²SCAN", "starting_structure": "a measured one from the Crystallography Open Database"}, "ground_state": {"method": "r²SCAN", "program": "dft", "energy_above_hull_meV_per_atom": 0, "magnetic_order": "none"}, "notes_on_the_results": {"notes": ["HSE06's levels were calculated at every k-point. A rough fit to them, from r²SCAN's bands, served only to choose the first of those k-points.", "The bands have an overlap of 0.29 eV. A narrow gap or an overlap can change much with the method, and these results with it.", "Within 0.3 eV of their top, the valence bands have maxima at a point near k = (0.49, 0.36, 0.02) (8 valleys). Here k is in the reciprocal axes of the conventional cell. Valleys with a barrier of under 15 meV between them count as one. Where two bands cross, the interpolation can make the crossing look like a valley.", "The sums count the calculated bands' states within 1.2 eV of the band edges, with BoltzTraP2's limit on the Fermi function's argument (fd._FD_XMAX) set to 60. For the second set, our script finds the mean squared velocity at each energy in bins of 0.005 meV, on up to eight randomly shifted k-meshes.", "BoltzTraP2 interpolated the bands from 745 k-points that symmetry leaves distinct, and misses further points near the edges by about 4 meV. As a check, the sums were repeated with those further points in the interpolation, and on a coarser mesh of the interpolated bands, each time with other random shifts. That changes the given tables of Seebeck coefficients and conductivities by 1% or less, with a coefficient's size taken as at least 86 μV/K and at most 500.", "If the real crystal has a gap, even HSE06 may leave it too narrow or closed, since the structure was relaxed without one, which can move the bonds that set it.", "The undoped crystal's own electrons and holes change the coefficient by 10 μV/K or more up to 10²⁰ per cm³ at 300 K, up to 10²¹ at 600 K and up to 10²¹ at 900 K, and the second set's often at heavier doping and lower temperature too. Those values hang on the overlap, and on giving electrons and holes the same relaxation time.", "The undoped values hang on the overlap, and the coefficient above all on the assumption that electrons and holes have the same relaxation time.", "The values without an axis are for grains of all orientations side by side. It can conduct under 5% as well along c as it does at best, so the coefficient there is of little use, and a few carriers of the other sign can set it.", "The highest power factor is sought among the dopings of 10¹⁷ to 10²¹ per cm³ that give the coefficient the carriers' own sign, and leave the Fermi level within 0.5 eV of the overlap. At 900 K it is still rising at one of those limits. At 300, 600 and 900 K its coefficient is under 100 μV/K in size, so the carriers' own conduction of heat would leave a poor thermoelectric."]}, "run_times": {"this_property": ["r²SCAN+SOC single point with band energies, 9 runs (5 atoms, 1,125 k-points): from 8 s (bands at 128 k-points) to 13 s (bands at 206 k-points) on 16 vCPUs (AMD EPYC), summing to 96 s.", "r²SCAN+SOC single point with band energies (5 atoms, 1,125 k-points, bands at 4 k-points): 17 s on 4 vCPUs (AMD EPYC).", "Gaussian-process model of a hybrid's correction to the bands, 5 runs: 2 to 3 s each on 4 vCPUs (AMD EPYC), summing to 14 s.", "HSE06+SOC single point with band energies, 10 runs (5 atoms, 147 k-points, light settings): from 36 s (bands at 24 k-points) to 4.9 min (bands at 195 k-points) on 16 vCPUs, summing to 19 min.", "BoltzTraP2, band interpolation and Boltzmann transport, 3 runs (5 atoms, 4 bands): from 71 s (745 irreducible k-points) to 81 s (777 irreducible k-points) on 4 vCPUs (Intel Xeon), summing to 3.8 min.", "BoltzTraP2, band interpolation and search for valleys (5 atoms, 4 bands, 745 irreducible k-points): 56 s on 4 vCPUs (Intel Xeon).", "Together these used 5.9 vCPU-hours."]}}